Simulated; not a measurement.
{"formula": "C18H12CuIN6S2", "space_group": "P-1", "property": "effective masses", "method": {"name": "r²SCAN+rVV10 without spin–orbit coupling or phonons, as the bare bands' conductivity masses, averaged over each edge's carriers at 300 K", "program": "The DFT code and BoltzTraP2 26.3.1"}, "notes": ["A carrier's mass is the harmonic mean over directions.", "The distance to the next band is the least at one k-point, among the states within 0.1 eV of the edge.", "A density-of-states mass gives the effective density of states at 300 K, and can lie under the conductivity mass where a band isn't parabolic.", "Spin–orbit coupling on its heavy atoms can change the masses markedly.", "Values are capped at 50 mₑ. A heavier mass is only rough, and the interpolation's noise can make it far too light.", "Coordinates of k are in the reciprocal axes of the conventional cell.", "The remaining notes are on the crystal's structure and ground state.", "r²SCAN binds monovalent Cu in halides too weakly against divalent Cu and the metal, by 0.3 to 0.5 eV for each Cu atom in our tests against measurement. So it makes the real CuCl, CuBr and CuI unstable, and halides with less Cu too stable.", "r²SCAN+rVV10 puts Cu's and Ag's filled d levels too high, so such a compound's gap is typically 0.6 to 1.1 eV too narrow, and can close."], "caution": "Some of these results are doubtful; see the notes after them.", "values": {"electron_mass_mₑ": 16, "electron_masses_by_direction_mₑ": {"at 6° from [110]": 6.3, "at 11° from [1−1−1]": "over 50", "at 5° from [101]": "over 50"}, "electron_density_of_states_mass_mₑ": 8.1, "effective_density_of_conduction_states_at_300_K_per_cm3": 5.8e+20, "conduction_bottom_at": "zone-boundary point k = (0.5, −0.5, 0)", "distance_to_the_next_conduction_band_eV": 0.13, "hole_mass_mₑ": "over 50", "hole_masses_by_direction_mₑ": {"at 2° from a": "over 50", "at 7° from b": "over 50", "at 4° from the normal to the ab plane": "over 50"}, "hole_density_of_states_mass_mₑ": 17, "effective_density_of_valence_states_at_300_K_per_cm3": 1.7e+21, "valence_top_at": "Γ", "distance_to_the_next_valence_band_eV": 0.04}, "structure": {"cell": {"a": 8.398, "b": 10.652, "c": 11.77, "alpha": 99.32, "beta": 107.79, "gamma": 96.82}, "sites": [["Cu", "2i", 0.1124, 0.074, 0.0987], ["C", "2i", 0.051, 0.3199, 0.2124], ["C", "2i", 0.0588, 0.6837, 0.5091], ["C", "2i", 0.0581, 0.4522, 0.2405], ["C", "2i", 0.1016, 0.7653, 0.4384], ["C", "2i", 0.1297, 0.5301, 0.1788], ["C", "2i", 0.1847, 0.339, 0.0708], ["C", "2i", 0.1944, 0.4727, 0.0913], ["C", "2i", 0.2245, 0.9216, 0.2847], ["C", "2i", 0.2686, 0.7793, 0.4366], ["C", "2i", 0.2703, 0.5465, 0.0195], ["C", "2i", 0.3228, 0.639, 0.5645], ["C", "2i", 0.3208, 0.6805, 0.051], ["C", "2i", 0.3334, 0.8642, 0.3673], ["C", "2i", 0.3564, 0.5455, 0.8546], ["C", "2i", 0.3895, 0.7388, 0.9754], ["C", "2i", 0.4449, 0.0276, 0.2391], ["C", "2i", 0.4378, 0.0268, 0.6816], ["C", "2i", 0.4931, 0.1098, 0.6168], ["N", "2i", 0.1142, 0.2634, 0.1292], ["N", "2i", 0.1685, 0.6197, 0.5737], ["N", "2i", 0.2773, 0.0013, 0.2209], ["N", "2i", 0.2906, 0.4783, 0.9201], ["N", "2i", 0.3793, 0.7148, 0.5004], ["N", "2i", 0.4067, 0.672, 0.8746], ["H", "2i", -0.0102, 0.2551, 0.2549], ["H", "2i", 0.002, 0.4914, 0.307], ["H", "2i", 0.008, 0.815, 0.3875], ["H", "2i", 0.0691, 0.3323, 0.4864], ["H", "2i", 0.088, 0.9031, 0.2653], ["H", "2i", 0.1296, 0.6332, 0.1955], ["H", "2i", 0.2346, 0.2912, 0.0042], ["H", "2i", 0.3102, 0.738, 0.1321], ["H", "2i", 0.3048, 0.0034, 0.6722], ["H", "2i", 0.4318, 0.8425, 0.9955], ["H", "2i", 0.406, 0.1538, 0.5535], ["H", "2i", 0.4843, 0.0941, 0.1879], ["S", "2i", 0.3675, 0.4424, 0.7228], ["S", "2i", 0.4843, 0.5615, 0.6441], ["I", "2i", 0.1903, 0.022, 0.8961]], "relaxed_in": "r²SCAN+rVV10", "starting_structure": "a measured one from the Crystallography Open Database"}, "ground_state": {"method": "r²SCAN+rVV10", "program": "dft", "energy_above_hull_meV_per_atom": 252, "magnetic_order": "none"}, "notes_on_the_results": {"notes": ["Electrons, whose edge lies at the zone-boundary point k = (0.5, −0.5, 0): 6.31 mₑ at 6° from [110], 51 at 11° from [1−1−1] and 83 at 5° from [101], with a harmonic mean of 15.8. Their density-of-states mass, with all bands and valleys, is 8.08 mₑ. At the edge's own wavevector, the next band lies 0.35 eV higher. Among the states within 0.1 eV of the edge, that vertical distance falls to about 0.13 eV.", "Holes, whose edge lies at Γ: 160 mₑ at 2° from a, 930 at 7° from b and 1700 at 4° from the normal to the ab plane, with a harmonic mean of 380. Their density-of-states mass, with all bands and valleys, is 16.8 mₑ. At the edge's own wavevector, the next band lies 0.07 eV lower. Among the states within 0.1 eV of the edge, that vertical distance falls to about 0.04 eV.", "The gap of these bands, 0.98 eV, is well under HSE06's with spin–orbit coupling, 1.95, so their edges may be other states than the real ones, or have other shapes."], "on_the_method": {"known_error": "We have no test on bands as narrow as its electrons' and holes', whose masses depend strongly on the functional, and whose real carriers often hop as small polarons."}}, "run_times": {"this_property": ["r²SCAN+rVV10 single point with band energies, 5 runs (80 atoms, 36 k-points): from 28 s (bands at 1 k-point) to 2.3 min (bands at 320 k-points) on 16 vCPUs (AMD EPYC), summing to 7.0 min.", "BoltzTraP2, band interpolation and Boltzmann transport (80 atoms, 9 bands, 177 irreducible k-points): 4 s on 4 vCPUs (AMD EPYC).", "Together these used 1.9 vCPU-hours."]}}